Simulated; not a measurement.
{"formula": "ScRuGe2", "space_group": "Pbam", "property": "Mössbauer parameters", "of": {"nucleus": "99Ru"}, "method": {"name": "r²SCAN", "program": "dft", "known_error": "In our tests its isomer shifts missed 11 measured ones by 0.06 mm/s on average, of a range of 1.9."}, "notes": ["The parameters are for atoms at rest. Velocities are for the γ ray of 89.4 keV. The coupling is eQVzz, for the excited level's tabulated quadrupole moment Q of +231 mb (Stone, IAEA, INDC(NDS)-0833, 2021). A site's number counts its element's sites in the structure's order.", "The isomer shift is against Ru metal, from the density at the nucleus by a straight line that is fitted to the measured shifts of 11 sites. Four of those are complex ions, which we calculated in salts of our own choice. We haven't compared this nucleus's calculated couplings with measured ones."], "structure": {"cell": {"a": 9.319, "b": 10.372, "c": 8.102}, "sites": [["Sc", "4g", 0.1642, 0.1782, 0], ["Sc", "8i", 0.1779, 0.4496, 0.2443], ["Ru", "4e", 0, 0, 0.2466], ["Ru", "8i", 0.0862, 0.7368, 0.25], ["Ge", "4g", 0.0355, 0.6157, 0], ["Ge", "4g", 0.1328, 0.8963, 0], ["Ge", "4h", 0.0296, 0.6173, 0.5], ["Ge", "4h", 0.1264, 0.8998, 0.5], ["Ge", "8i", 0.1621, 0.1792, 0.3449]], "relaxed_in": "r²SCAN", "starting_structure": "a calculated one from the Materials Project"}, "values": {"sites": {"Ru1": {"isomer_shift_mm_per_s": -0.45, "quadrupole_coupling_mm_per_s": -0.49, "Vzz_1e21_V_per_m2": -6.38, "asymmetry": 0.28, "Vzz_axis": "at 24° to its shortest bond (to Ge)"}, "Ru2": {"isomer_shift_mm_per_s": -0.41, "quadrupole_coupling_mm_per_s": -0.22, "Vzz_1e21_V_per_m2": -2.79, "asymmetry": 0.19, "Vzz_axis": "towards a neighbouring Ge"}}, "mean_isomer_shift_mm_per_s": -0.42}, "ground_state": {"method": "r²SCAN", "program": "dft", "energy_above_hull_meV_per_atom": 0, "magnetic_order": "none"}, "notes_on_the_results": {"notes": ["By Löwdin's projections, Ru1's d orbitals hold 7.46 electrons, and dxy + dx²−y² − (dxz + dyz)/2 − dz² is −0.07, with z along the axis of Vzz; Ru2's d orbitals hold 7.48 electrons, and dxy + dx²−y² − (dxz + dyz)/2 − dz² is −0.01, with z along the axis of Vzz. These counts move charge from anions to cations, so they compare only between sites with like neighbours, and to about 0.03 electron. A positive imbalance makes Vzz more positive, but uneven p orbitals, which aren't counted, often outweigh it."]}, "run_times": {"this_property": ["r²SCAN single point with electric field gradients, 2 runs (48 atoms): 64 s (72 k-points) and 88 s (144 k-points) on 16 vCPUs (AMD EPYC).", "r²SCAN single point (48 atoms, 120 k-points): 1.9 min on 16 vCPUs (AMD EPYC).", "Together these used 72 vCPU-minutes."]}}